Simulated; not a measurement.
{"formula": "Pd5SnSb", "space_group": "P4/mmm", "property": "electric field gradients and quadrupole couplings", "method": {"name": "r²SCAN", "program": "our DFT code", "known_error": "In our tests on 74 crystals, 83 quadrupole couplings of various elements lay typically 10% from the measured ones, and within 25% four times in five, though small ones can be far off."}, "notes": ["The gradients are for atoms at rest. Vzz is the tensor's principal value of largest size. A coupling is the size of eQVzz/h, for the isotope's tabulated quadrupole moment Q (Stone, IAEA, INDC(NDS)-0833, 2021). A site's number counts its element's sites in the structure's order.", "Spin–orbit coupling is left out, which can move the gradients at and beside Sn and Sb. In our tests it moved some heavy elements' by next to nothing, and Bi's in Bi₂Se₃ by over half."], "caution": "Some of these results are doubtful; see the notes after them.", "values": {"sites": {"Pd1": {"Vzz_1e21_V_per_m2": -4.72, "asymmetry": 0.0, "isotope": "105Pd", "quadrupole_coupling_size_MHz": 75.3, "highest_NQR_line_MHz": 22.6}, "Pd2": {"Vzz_1e21_V_per_m2": 3.69, "asymmetry": 0.94, "isotope": "105Pd", "quadrupole_coupling_size_MHz": 59.0, "highest_NQR_line_MHz": 15.7}, "Sn": {"Vzz_1e21_V_per_m2": -2.08, "asymmetry": 0.0}, "Sb": {"Vzz_1e21_V_per_m2": -3.56, "asymmetry": 0.0, "Vzz_axis": "along c", "isotope": "121Sb", "quadrupole_coupling_size_MHz": 46.8, "highest_NQR_line_MHz": 14.0}}}, "structure": {"cell": {"a": 4.051, "c": 7.4}, "sites": [["Pd", "1a", 0, 0, 0], ["Pd", "4i", 0, 0.5, 0.2671], ["Sn", "1c", 0.5, 0.5, 0], ["Sb", "1b", 0, 0, 0.5]], "relaxed_in": "r²SCAN", "starting_structure": "a calculated one from the Alexandria database"}, "ground_state": {"method": "r²SCAN", "program": "our DFT code", "energy_above_hull_meV_per_atom": 10, "magnetic_order": "none"}, "notes_on_the_results": {"notes": ["At Sb, a coarser mesh of k-points changes the gradient by 6%.", "By Löwdin's projections, Sb's p orbital along the axis of Vzz holds 1.15 electrons, and the two across it 1.11 each on average. These counts move charge from anions to cations, so they compare only between sites with like neighbours, and to about 0.03 electron. In our tests an imbalance of under 0.2 electron followed the gradient poorly.", "The gradient at Pd1 and Pd2 is what is left of large parts that cancel. In our repeats of gradients over 0.3 × 10²¹ V/m² that passed our other checks, our DFT code's and VASP's sizes differed by over a quarter at 3 of 36 sites of Pd and 12 of 55 of Pt.", "At Pd1, Pd2 and Sn, a coarser mesh of k-points may change the gradient by up to a quarter, or by 0.04 × 10²¹ V/m² where it is small.", "Where the asymmetry is near 1, Vzz's sign and axis say little."]}, "run_times": {"this_property": ["Our DFT code, r²SCAN single point with electric field gradients (7 atoms, 3,136 k-points): 12 s on 16 vCPUs (AMD EPYC).", "Our DFT code, r²SCAN single point with electric field gradients (7 atoms, 1,452 k-points): 22 s on 4 vCPUs (AMD EPYC).", "Our DFT code, r²SCAN single point (7 atoms, 720 k-points): 19 s on 4 vCPUs (AMD EPYC).", "Together these used 5.9 vCPU-minutes."]}}